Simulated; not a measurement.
{"formula": "Zr3Ti2Sn3", "space_group": "P6_3/mcm", "property": "Mössbauer parameters", "of": {"nucleus": "119Sn"}, "method": {"name": "r²SCAN", "program": "dft", "known_error": "In our tests its isomer shifts missed 27 measured ones by 0.12 mm/s on average, and its splittings were typically a quarter off, and too large for tin(II)."}, "notes": ["The parameters are for atoms at rest. Velocities are for the γ ray of 23.87 keV. The splitting has the sign of eQVzz, for the excited level's tabulated quadrupole moment Q of −132 mb (Stone, IAEA, INDC(NDS)-0833, 2021).", "The isomer shift is against CaSnO₃ or SnO₂, from the density at the nucleus by a straight line that is fitted to the measured shifts of 27 sites. How well it ranks similar crystals hasn't been tested.", "Spin–orbit coupling is left out, which can move the gradients at and beside Sn. In our tests it moved some heavy elements' by next to nothing, and Bi's in Bi₂Se₃ by over half."], "values": {"sites": {"Sn": {"isomer_shift_mm_per_s": 1.66, "quadrupole_splitting_mm_per_s": -0.97, "Vzz_1e21_V_per_m2": 11.6, "asymmetry": 0.25, "Vzz_axis": "along c"}}}, "structure": {"cell": {"a": 8.323, "c": 5.591}, "sites": [["Zr", "6g", 0.2425, 0, 0.25], ["Ti", "4d", "1/3", "2/3", 0], ["Sn", "6g", 0.5999, 0, 0.25]], "relaxed_in": "r²SCAN", "starting_structure": "a guess, made by putting other elements into another crystal's structure, and relaxing or resizing it with learned potentials"}, "ground_state": {"method": "r²SCAN", "program": "dft", "energy_above_hull_meV_per_atom": 0, "magnetic_order": "none"}, "notes_on_the_results": {"notes": ["By Löwdin's projections, Sn's valence shell holds 1.33 s and 3.23 p electrons, of which the p orbital along the axis of Vzz holds 0.99 electrons, and the two across it 1.12 each on average. These counts move charge from anions to cations, so they compare only between sites with like neighbours, and to about 0.03 electron. In our tests an imbalance of under 0.2 electron followed the gradient poorly. In a few test crystals an s electron was worth about +3.6 mm/s of shift, and a p electron −0.4."]}, "run_times": {"this_property": ["r²SCAN single point with electric field gradients (16 atoms, 768 k-points): 15 s on 16 vCPUs (AMD EPYC).", "r²SCAN single point with electric field gradients (16 atoms, 324 k-points): 30 s on 4 vCPUs (AMD EPYC).", "r²SCAN single point (16 atoms, 324 k-points): 45 s on 4 vCPUs (AMD EPYC).", "Together these used 9.0 vCPU-minutes."]}}